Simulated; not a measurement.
{"formula": "Bi2O2(SeO3)", "space_group": "Aem2", "property": "point defect", "of": {"defect": "interstitial O"}, "method": {"name": "DD-RSH-CAM supercell at one k-point, with the atoms held where r²SCAN+rVV10 left them after a search in PBEsol, and corrected for its size", "program": "VASP 6.6.1, with our DFT code for the band gap and the permittivities, and pydefect 0.10.1 for the correction", "known_error": "This sort of defect wasn't checked systematically, but donors' levels deeper than 0.1 eV were 0.4 eV from measured ones on average, and anion vacancies' 0.2 eV."}, "notes": ["Only its likeliest places were calculated, so a lower one may have been missed. Only the nearest neighbours are listed, so longer bonds may be left out.", "In our tests on nine oxides of Zn, Cd or main-group metals, DD-RSH-CAM's gap was always wider than the measured one, by 0.7 eV on average. So this gap may be too wide, and levels may lie nearer one edge or both than is given.", "The remaining notes are on the crystal's structure and ground state.", "Without spin–orbit coupling, a wide gap in r²SCAN+rVV10 of an oxide of Bi is typically within about 10% of the measured edge of absorption.", "With spin–orbit coupling a gap in r²SCAN+rVV10 is usually too narrow, so it needn't be nearer the real one than the gap without."], "caution": "Some of these results are doubtful; see the notes after them.", "values": {"host_band_gap_eV": 4.88, "stable_charges": [0, -2], "further_charges_may_be_stable": true, "transition_levels": [{"charges": "0/-2", "above_valence_band_eV": 3.35, "below_conduction_band_eV": 1.53}]}, "structure": {"cell": {"a": 11.324, "b": 16.244, "c": 5.475}, "sites": [["Bi", "4c", 0.1193, 0.25, 0], ["Bi", "4c", 0.379, 0.25, 0.4682], ["Bi", "8d", 0.1113, 0.0851, 0.4653], ["Se", "8d", 0.3599, 0.0852, 0.9533], ["O", "4a", 0, 0, 0.2499], ["O", "4c", 0.2045, 0.25, 0.3635], ["O", "8d", 0.0109, 0.1625, 0.1958], ["O", "8d", 0.2301, 0.0548, 0.0796], ["O", "8d", 0.3029, 0.1565, 0.7525], ["O", "8d", 0.4221, 0.1452, 0.1732]], "relaxed_in": "r²SCAN+rVV10", "starting_structure": "a measured one from the Crystallography Open Database"}, "ground_state": {"method": "r²SCAN+rVV10", "program": "our DFT code", "energy_above_hull_meV_per_atom": 0, "magnetic_order": "none"}, "notes_on_the_results": {"notes": ["Charges from 0 to −2 were calculated, in a supercell of 96 atoms whose images lie 11.3 Å apart. There, at one mean-value k-point, away from Γ, VASP relaxed nine defect structures with PBEsol, and then, with r²SCAN+rVV10, the best at each charge that the defect held. A relaxation stops, often at its first step in the second functional, once it is predicted to gain under 4 meV more in the first or 8 meV in the second, and that gain is counted. One that runs out of steps may have up to 50 meV left. The size correction (after Kumagai and Oba) uses a static permittivity taken as 14 to 117 by axis. In our DFT code's perturbation theory with r²SCAN a polar vibration is too near zero in frequency to fix the permittivity, and that vibration is taken as real and very soft.", "VASP then ran DD-RSH-CAM on three of the defect's structures and on the perfect cell, with the atoms held. Those are the states that were stable in r²SCAN or might become so, and the hybrid hasn't tested any other charge. The valence-band top is the perfect cell's highest level, moved by r²SCAN's step from its k-point to the true top, and the gap of 4.9 eV is DD-RSH-CAM's by our DFT code. These values leave out spin–orbit coupling, which narrows the ground state's gap by 0.34 eV. DD-RSH-CAM's share of exact exchange falls from 100% at short range to 21% at long range, which is the inverse of the crystal's electronic permittivity, and is half way between at 0.4 Å.", "As the Fermi level rises through the gap, the defect's charge goes from 0 to −2. (0/−2) lies 3.35 eV above the valence-band top and 1.53 eV below the conduction-band bottom. It takes more than one electron at once (negative U), and there the charge −1 lies 1.09 eV higher. No positive state was found to be stable in the gap.", "Counting from the valence-band top, the study from r²SCAN+rVV10's energies, in HSE06's gap of 4.1 eV, has (0/−2) at 2.29 eV. That puts (0/−2) 1.77 eV below HSE06's conduction-band bottom.", "At a charge of −2, it has 1 Se at 1.66 Å, and 2 O atoms have moved 0.7 to 0.9 Å off their sites. At a charge of 0, it has 1 Se at 1.63 Å.", "At a charge of −2, DD-RSH-CAM leaves a force of 2.5 eV/Å, net of any in the perfect cell, on an atom, so that state might gain up to some tenths of an eV by relaxing.", "No run was made at a positive charge, since the search stops where PBEsol shows no level of the defect's own for more holes, so such a state isn't ruled out. Not every starting structure settled in the search for a distortion that traps a hole at a charge of −2, so a lower state at a charge of −1 may have been missed.", "The remaining notes are on the crystal's structure and ground state.", "The ground state's band edges weren't searched for again with spin–orbit coupling, so its gap with that may be too wide."]}, "run_times": {"this_property": ["Our DFT code, r²SCAN DFPT permittivity and Born charges with their ground state (32 atoms, 24 k-points, further k-points of its own for the field's response): 42 s on 16 vCPUs (AMD EPYC).", "Our DFT code, RPA@r²SCAN dielectric matrix at one q-point with its ground state (32 atoms, 3 k-points, 2,101 empty bands, 100 eV screening cutoff): 2.7 min on 16 vCPUs (AMD EPYC).", "Our DFT code, DD-RSH-CAM single point (32 atoms, 12 k-points): 2.5 min on 16 vCPUs (AMD EPYC).", "Our DFT code, DD-RSH-CAM's screened stand-in single point with band energies (32 atoms, 12 k-points, bands at 3 k-points): 3.6 min on 16 vCPUs (AMD EPYC).", "Our DFT code, r²SCAN single point, 2 runs (32 atoms): 33 s (24 k-points) and 1.7 min (96 k-points) on 4 vCPUs (Intel Xeon 6975P-C).", "Our DFT code, r²SCAN single point with band energies, 4 runs (32 atoms): from 38 s (24 k-points, bands at 15 k-points) to 1.9 min (24 k-points, bands at 50 k-points) on 4 vCPUs, summing to 4.9 min.", "Our DFT code, HSE06 single point with band energies (32 atoms, 12 k-points, bands at 3 k-points): 2.4 min on 16 vCPUs (AMD EPYC).", "Our DFT code, r²SCAN DFPT Γ-point phonons, permittivity and Born charges with their ground state (32 atoms, 24 k-points, further k-points of its own for the field's response): 2.2 min on 16 vCPUs (AMD EPYC).", "Our DFT code, r²SCAN DFPT Γ-point phonons with their ground state (32 atoms, 80 k-points): 7.8 min on 16 vCPUs (Intel Xeon).", "pydefect, finite-size charge corrections, 17 runs: 2 to 5 s each on 4 vCPUs, summing to 56 s.", "Its runs, timed or not, include those on the perfect crystal, and the semilocal search for the defect's structures."]}}